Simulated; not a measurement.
{"formula": "SmCu4Al8", "space_group": "I4/mmm", "property": "relaxed structure and formation energy", "method": {"name": "r²SCAN", "program": "our DFT code", "known_error": "On compounds of trivalent lanthanides with 4f in the core in our tests, it missed measured volumes by 1.5% and five formation enthalpies by 0.1 eV per atom on average. Its competing phases and elements may have used one too. Put on one zero, their energies agreed within 0.13 meV per atom in nine of ten, but about one magnetic run in fifty ended in another state."}, "notes": ["A learned potential took the relaxation's first steps, and DFT finished it. No distortion of lower symmetry was looked for, except any that an order of spins or orbitals brings, so the crystal may be unstable against one.", "The hull is built from a list of measured and predicted phases of these elements, in the same method. Most of those were relaxed by a learned potential and then loosely by DFT, which in a few left the potential's cell as it was.", "The states at the Fermi level are averaged over about 0.1 eV.", "A label such as Al1 counts that element's sites, in the structure's order.", "Our list of phases has no other structure of this formula, so none was compared.", "Sm is calculated as trivalent, with its 4f electrons held in the core, so their moment and levels are left out. Its PAW file is pslibrary's, regenerated with an added f projector that was set by agreement with VASP.", "Holding 4f in the core leaves false steps in formation energy from one lanthanide to the next. The energy above the hull mostly cancels these steps. A frozen 4f shell overstates the lanthanides' contraction. In our r²SCAN tests against measured cells, insulators' volumes were typically 2% too large with Pr or Nd and 1 to 2% too small with Dy to Tm, against 0.5% too large with Y, La or Lu."], "values": {"formation_energy_eV_per_atom": -0.348, "energy_above_hull_meV_per_atom": 0, "band_gap_eV": 0.0, "states_at_fermi_level_per_eV_per_atom": 0.24, "unenhanced_sommerfeld_coefficient_mJ_per_K2_per_mol_of_atoms": 0.58, "density_g_per_cm3": 5.24, "volume_Å3_per_atom": 15.11, "magnetic_order_without_4f_moments": "none", "dimensions_of_bonding": 3, "is_polar": false, "nearest_neighbours_Å": {"Cu–Al": 2.55, "Al–Al": 2.65, "Sm–Al": 3.06}, "neighbours": {"Sm": "12 Al (4 at 3.06 and 8 at 3.20 Å) and 8 Cu at 3.35 Å", "Cu": "8 Al (4 at 2.55 and 4 at 2.68 Å), 2 Cu at 2.56 Å and 2 Sm at 3.35 Å [icosahedron]", "Al1": "9 Al (1 at 2.65, 4 at 2.79 and 4 at 3.17 Å), 4 Cu at 2.68 Å and 1 Sm at 3.06 Å", "Al2": "4 Cu at 2.55 Å, 6 Al (2 at 2.73 and 4 at 2.79 Å) and 2 Sm at 3.20 Å [distorted icosahedron]"}, "lowest_mixture_of_other_formulas": [{"formula": "CuAl2", "space_group": "Fm-3m", "share_of_atoms": 0.462, "formation_energy_eV_per_atom": -0.211, "structure_is_from": "the Materials Project"}, {"formula": "SmCuAl3", "space_group": "I4mm", "share_of_atoms": 0.288, "formation_energy_eV_per_atom": -0.516, "structure_is_from": "the Materials Project"}, {"formula": "SmCu5Al7", "space_group": "Imm2", "share_of_atoms": 0.25, "formation_energy_eV_per_atom": -0.379, "structure_is_by_analogy": true}], "energy_above_that_mixture_meV_per_atom": -7}, "structure": {"cell": {"a": 8.767, "c": 5.112}, "sites": [["Sm", "2a", 0, 0, 0], ["Cu", "8f", 0.25, 0.25, 0.25], ["Al", "8i", 0.3488, 0, 0], ["Al", "8j", 0.2795, 0.5, 0]], "relaxed_in": "r²SCAN", "before_relaxation": {"source": "a calculated one from the Materials Project", "space_group": "I4/mmm", "cell": {"a": 8.757, "c": 5.114}, "sites": [["Sm", "2a", 0, 0, 0], ["Cu", "8f", 0.25, 0.25, 0.25], ["Al", "8i", 0.3489, 0, 0], ["Al", "8j", 0.2798, 0.5, 0]]}}, "notes_on_the_results": {"notes": ["The formation energy is relative to rhombohedral Sm, fcc Cu and fcc Al.", "The relaxed crystal is itself among the listed phases, one from the Materials Project, and the Materials Project or the COD lists a sample in its space group.", "No lower state came from starting with parallel spins."]}, "run_times": {"relaxation_and_ground_state": ["The learned potential PET-OMat, first guess at the structure, which DFT may not use (13 atoms): 8 s on 4 vCPUs (Intel Xeon).", "Our DFT code, r²SCAN single point, 5 runs (13 atoms): from 8 s (45 k-points, spin-polarised) to 14 s (160 k-points, spin-polarised, light settings) on 4 vCPUs (AMD EPYC), summing to 56 s.", "Our DFT code, r²SCAN relaxation, 2 runs (13 atoms): 8 s (180 k-points, 5 steps) and 11 s (500 k-points, 4 steps) on 16 vCPUs (AMD EPYC).", "Our DFT code, r²SCAN single point with band energies (13 atoms, 256 k-points, bands at 140 k-points): 11 s on 16 vCPUs (AMD EPYC).", "Together these used 12 vCPU-minutes."]}}